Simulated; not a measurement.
{"formula": "MgTiV(PO4)3", "space_group": "Cc", "property": "electric field gradients and quadrupole couplings", "method": {"name": "r²SCAN+U (U = 1.4 eV on Ti and 1 eV on V)", "program": "dft", "known_error": "In our tests on 74 crystals, none a known magnet or with a U, 83 quadrupole couplings lay typically 10% from the measured ones, but small ones can be far off, and in four salts with nearly degenerate d orbitals Fe's Mössbauer splittings were mostly 1.6 to 3 times too large."}, "notes": ["The gradients are for atoms at rest. Vzz is the tensor's principal value of largest size. A coupling is the size of eQVzz/h, for the isotope's tabulated quadrupole moment Q (Stone, IAEA, INDC(NDS)-0833, 2021). A site's number counts its element's sites in the structure's order.", "The gradients are those of the magnetic state, whose order, uneven filling of the orbitals or slight distortion can give a site a gradient or an asymmetry that the structure's symmetry forbids. Where it makes a site's atoms differ, the largest is given. An NQR line leaves out the hyperfine field of that order, which would split it.", "The remaining notes are on the crystal's structure and ground state.", "The crystal's structure is within 0.1 Å of space group R3c.", "In our tests on oxides, the gap in r²SCAN with a U missed measured ones by 0.5 eV on average, and was about as often too wide as too narrow.", "r²SCAN+U can choose the wrong magnetic order, or give one to a crystal that really has none.", "With a U, an order of the d orbitals can distort a crystal far more than it really does."], "caution": "Some of these results are doubtful; see the notes after them.", "structure": {"cell": {"a": 14.526, "b": 8.54, "c": 8.464, "beta": 124.4}, "sites": [["Mg", "4a", 0, 0.2494, 0], ["Ti", "4a", 0.1461, 0.25, 0.8552], ["V", "4a", 0.3608, 0.2481, 0.6413], ["P", "4a", 0.1064, 0.3987, 0.456], ["P", "4a", 0.2522, 0.0446, 0.2459], ["P", "4a", 0.4005, 0.3962, 0.0448], ["O", "4a", 0.0186, 0.3261, 0.26], ["O", "4a", 0.086, 0.4223, 0.9439], ["O", "4a", 0.0961, 0.3426, 0.6192], ["O", "4a", 0.1577, 0.1491, 0.0873], ["O", "4a", 0.1939, 0.0609, 0.813], ["O", "4a", 0.2186, 0.3558, 0.4987], ["O", "4a", 0.2852, 0.3482, 0.0002], ["O", "4a", 0.3057, 0.0547, 0.6715], ["O", "4a", 0.3441, 0.1484, 0.4048], ["O", "4a", 0.4131, 0.3376, 0.8914], ["O", "4a", 0.4185, 0.4253, 0.5595], ["O", "4a", 0.486, 0.3227, 0.2439]], "relaxed_in": "r²SCAN+U (U = 1.4 eV on Ti and 1 eV on V)", "starting_structure": "a calculated one from the Materials Project"}, "values": {"sites": {"Mg": {"Vzz_1e21_V_per_m2": -1.0, "asymmetry": 0.2, "isotope": "25Mg", "quadrupole_coupling_size_MHz": 4.79, "highest_NQR_line_MHz": 1.43}, "Ti": {"Vzz_1e21_V_per_m2": -0.45, "asymmetry": 0.6, "isotope": "49Ti", "quadrupole_coupling_size_MHz": 2.69, "highest_NQR_line_MHz": 0.555}, "V": {"Vzz_1e21_V_per_m2": -6.94, "asymmetry": 0.97, "Vzz_axis": "at 83° to its shortest bond (to O)", "isotope": "51V", "quadrupole_coupling_size_MHz": 8.73, "highest_NQR_line_MHz": 1.68}, "P1": {"Vzz_1e21_V_per_m2": 1.99, "asymmetry": 0.84}, "P2": {"Vzz_1e21_V_per_m2": 2.03, "asymmetry": 0.56}, "P3": {"Vzz_1e21_V_per_m2": 2.15, "asymmetry": 0.92}, "O1": {"Vzz_1e21_V_per_m2": 9.52, "asymmetry": 0.48, "isotope": "17O", "quadrupole_coupling_size_MHz": 5.89, "highest_NQR_line_MHz": 1.7}, "O2": {"Vzz_1e21_V_per_m2": 9.4, "asymmetry": 0.62, "isotope": "17O", "quadrupole_coupling_size_MHz": 5.82, "highest_NQR_line_MHz": 1.64}, "O3": {"Vzz_1e21_V_per_m2": 9.86, "asymmetry": 0.06, "isotope": "17O", "quadrupole_coupling_size_MHz": 6.1, "highest_NQR_line_MHz": 1.83}, "O4": {"Vzz_1e21_V_per_m2": 9.37, "asymmetry": 0.63, "isotope": "17O", "quadrupole_coupling_size_MHz": 5.8, "highest_NQR_line_MHz": 1.63}, "O5": {"Vzz_1e21_V_per_m2": 9.86, "asymmetry": 0.08, "isotope": "17O", "quadrupole_coupling_size_MHz": 6.11, "highest_NQR_line_MHz": 1.83}, "O6": {"Vzz_1e21_V_per_m2": 9.77, "asymmetry": 0.12, "isotope": "17O", "quadrupole_coupling_size_MHz": 6.05, "highest_NQR_line_MHz": 1.81}, "O7": {"Vzz_1e21_V_per_m2": 9.79, "asymmetry": 0.08, "isotope": "17O", "quadrupole_coupling_size_MHz": 6.06, "highest_NQR_line_MHz": 1.82}, "O8": {"Vzz_1e21_V_per_m2": 9.55, "asymmetry": 0.08, "isotope": "17O", "quadrupole_coupling_size_MHz": 5.91, "highest_NQR_line_MHz": 1.77}, "O9": {"Vzz_1e21_V_per_m2": 9.65, "asymmetry": 0.55, "isotope": "17O", "quadrupole_coupling_size_MHz": 5.97, "highest_NQR_line_MHz": 1.7}, "O10": {"Vzz_1e21_V_per_m2": 9.83, "asymmetry": 0.19, "isotope": "17O", "quadrupole_coupling_size_MHz": 6.09, "highest_NQR_line_MHz": 1.81}, "O11": {"Vzz_1e21_V_per_m2": 9.5, "asymmetry": 0.53, "isotope": "17O", "quadrupole_coupling_size_MHz": 5.88, "highest_NQR_line_MHz": 1.68}, "O12": {"Vzz_1e21_V_per_m2": 9.38, "asymmetry": 0.62, "isotope": "17O", "quadrupole_coupling_size_MHz": 5.81, "highest_NQR_line_MHz": 1.63}}}, "ground_state": {"method": "r²SCAN+U", "program": "dft", "energy_above_hull_meV_per_atom": 9, "magnetic_order": "ferromagnetic", "kind_of_order_is_decided_in_this_method": false}, "notes_on_the_results": {"notes": ["By Löwdin's projections, V's d orbitals hold 3.17 electrons, and dxy + dx²−y² − (dxz + dyz)/2 − dz² is −0.53, with z along the axis of Vzz. These counts move charge from anions to cations, so they compare only between sites with like neighbours, and to about 0.03 electron. A positive imbalance makes Vzz more positive, but uneven p orbitals, which aren't counted, often outweigh it.", "Where the asymmetry is near 1, Vzz's sign and axis say little.", "The remaining notes are on the crystal's structure and ground state.", "The crystal's relaxation began in space group R3c with 36 atoms in the primitive cell, and didn't keep that symmetry.", "The magnetic order is undecided, since the lowest states are too close to rank with confidence.", "The gap depends on the order: in r²SCAN+U and on the same k-points, another state, with opposed spins and no net moment, has a gap that is 0.09 eV wider.", "The electrons with a U may settle in several states, and this is the lowest that a search found in this cell."]}, "run_times": {"this_property": ["r²SCAN+U single point with electric field gradients (36 atoms, 128 k-points, spin-polarised): 2.3 min on 16 vCPUs (AMD EPYC).", "r²SCAN+U single point (36 atoms, 128 k-points, spin-polarised): 2.4 min on 16 vCPUs (AMD EPYC).", "Together these used 75 vCPU-minutes."]}}